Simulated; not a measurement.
{"formula": "YMg6Al", "space_group": "Amm2", "property": "plasma frequency and Fermi velocity", "method": {"name": "r²SCAN", "program": "The DFT code and BoltzTraP2 26.3.1", "known_error": "In our tests on 28 metals, its plasma frequencies missed the measured ones by 13% in the median and were mostly too high, most of all in the magnets Fe and FeSn, at 1.7 and 2.6 times the measured."}, "notes": ["BoltzTraP2 interpolated the bands from 1346 irreducible k-points. The sums over the Fermi surface are at 300 K, without spin–orbit coupling. The plasma frequency is Drude's, unscreened. All electrons are taken to have one mean free path λ, which isn't calculated. Correlations that make electrons heavier are left out."], "caution": "The crystal's structure or ground state is in some doubt; see the notes after the results.", "values": {"plasma_frequency_eV": 4.63, "rms_fermi_velocity_1e5_m_per_s": 6.09, "resistivity_times_mean_free_path_1e-16_ohm_m2": 14.9, "lowest_plasma_frequency_eV": 4.33, "highest_plasma_frequency_eV": 4.97, "resistivity_times_mean_free_path_along_best_axis_1e-16_ohm_m2": 13.9, "resistivity_times_mean_free_path_along_worst_axis_1e-16_ohm_m2": 15.5}, "structure": {"cell": {"a": 5.055, "b": 6.217, "c": 11.72}, "sites": [["Y", "2a", 0, 0, 0], ["Mg", "2b", 0.5, 0, 0.1621], ["Mg", "2b", 0.5, 0, 0.636], ["Mg", "4d", 0, 0.2473, 0.7464], ["Mg", "4e", 0.5, 0.2491, 0.3974], ["Al", "2a", 0, 0, 0.4817]], "relaxed_in": "r²SCAN", "starting_structure": "a calculated one from the Alexandria database"}, "ground_state": {"method": "r²SCAN", "program": "dft", "energy_above_hull_meV_per_atom": 107, "magnetic_order": "none"}, "notes_on_the_results": {"notes": ["The plasma frequency is 4.97 eV along c, 4.56 along b and 4.33 along a, with a root mean square of 4.63. On their own k-mesh, these sums have 0.51 states per eV and atom at the Fermi level.", "The resistivity times λ is 13.9 × 10⁻¹⁶ Ω m² along c, 15.4 along b and 15.5 along a, with a harmonic mean of 14.9.", "The remaining notes are on the crystal's structure and ground state.", "Learned potentials relaxed some other structures of this formula and put them higher, and DFT didn't calculate them, so one may still be lower."]}, "run_times": {"this_property": ["r²SCAN single point with band energies (8 atoms, 240 k-points, bands at 80 k-points): 26 s on 4 vCPUs (Intel Xeon).", "r²SCAN single point with band energies, 6 runs (8 atoms, 240 k-points): from 16 s (bands at 195 k-points) to 38 s (bands at 1,346 k-points) on 16 vCPUs (Intel Xeon), summing to 2.4 min.", "BoltzTraP2, band interpolation and Boltzmann transport, 4 runs (8 atoms, 7 bands): from 6 s (80 irreducible k-points) to 17 s (1,346 irreducible k-points) on 4 vCPUs (AMD EPYC), summing to 39 s.", "Together these used 43 vCPU-minutes."]}}